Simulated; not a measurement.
{"material": "amorphous Sb₅₇S₄₃", "family": "selector and phase-change alloys", "design": {"base": "Sb", "second": "S", "second_percent": 43, "third": null, "third_percent": 0, "fourth": null, "fourth_percent": 0}, "nominal_atomic_percent": {"S": 43.0, "Sb": 57.0}, "method": "One cell of this glass, which learned potentials quenched from the melt and DFT then relaxed. One cell's values scatter about the glass's. The melts were cooled under a load, which was chosen to bring six trial glasses near their measured densities. So fast a quench leaves more disorder than a real glass has, and the composition may really crystallise or unmix. VASP then calculated the cells in r²SCAN+rVV10 at one k-point, without spin. A cell counts as relaxed if no force is over 0.15 eV/Å. A learned potential proposes how the ions follow a strain or a field, and directions in which it slides are pinned. That can leave one cell's modulus a fifth too high. The moduli are Voigt's averages, an upper bound. Neighbours are counted within 0.4 Å of the sum of their covalent radii but not across four-membered rings, and their means are over the atoms. The mean bond length averages each kind of bond's median. The formation energy is from the elements' crystals and molecules, whose runs had their own cutoff and k-meshes, with no correction. The electrons' responses are plain r²SCAN's. The spectrum is of independent electrons on a finer mesh, with the empty bands raised by HSE06's shift. Tauc's line is fitted where α is 100,000 to 400,000 per cm. The index is at 1550 nm, from that spectrum alone. The index leaves out the defects' absorption, below the Tauc gap or under 0.25 eV in r²SCAN. A nearly gapless cell's index can be a fifth from the others'.", "check_against_measurements": {"summary": "Against measurements on chalcogenide films and glasses, this method's mean error, and its root-mean-square error in a change, were: density 3% low and 4% (32 cases, and 1 with no value); Young's modulus 14% low and 20% (32 cases); index 7% high and 11% (18 cases); dielectric constant κ 4% high and 24% (8 cases, and 2 with no value); Tauc gap 22% low and 29% (27 cases). Over amorphous materials of all sorts, they were 1% high and 2% for 50 bond lengths, and 1% high and 13% for 53 coordination numbers. Between like materials the Tauc gap did no better than predicting no change. There were too few cases to judge dielectric constant κ. No formation energy or thermal conductivity was compared.", "properties": {"density": {"bar": "met", "least_change_taken_as_resolved": "10%"}, "Young's modulus": {"bar": "missed, with an error in a change of 20%, against a bar of 13% and 44% for predicting no change", "least_change_taken_as_resolved": "22%"}, "refractive index": {"bar": "missed, with an error in a change of 11%, against a bar of 3.5% and 22% for predicting no change", "least_change_taken_as_resolved": "13%"}, "mean bond length": {"bar": "missed, with an error in a change of 2.7% among films, against a bar of 2% and 22% for predicting no change", "least_change_taken_as_resolved": "4%"}, "mean coordination number": {"bar": "missed, with an error in a change of 13% (15% among films), against a bar of 10% and 69% for predicting no change", "least_change_taken_as_resolved": "17%"}}, "failed": {"Tauc gap, between like materials": "an error in a change of 29%, against a bar of 9% and 24% for predicting no change"}}, "atoms_in_the_cell": {"S": 44, "Sb": 58}, "density_g_per_cm3": 4.765, "youngs_modulus_gpa": 24.706, "mean_coordination": 2.588, "mean_bond_length_angstrom": 2.634, "formation_energy_ev_per_atom": -0.101, "bulk_modulus_gpa": 17.464, "shear_modulus_gpa": 9.771, "failures": [], "structure_from_the_learned_potential": {"cubic_cell_side_angstrom": 14.207, "positions_angstrom": {"S": [[11.558, 5.796, 7.471], [4.015, 9.166, 8.746], [6.701, 11.365, 7.661], [0.371, 7.266, 2.12], [13.846, 2.29, 0.168], [13.871, 9.991, 13.789], [13.663, 8.068, 9.746], [6.058, 1.228, 13.295], [11.078, 8.437, 2.147], [7.999, 5.26, 6.451], [11.785, 14.159, 5.718], [3.146, 12.331, 6.57], [14.04, 11.53, 8.431], [3.641, 1.457, 5.801], [2.009, 9.571, 11.269], [6.776, 12.322, 11.828], [7.808, 2.939, 9.203], [2.779, 6.885, 6.299], [4.582, 9.784, 5.227], [1.765, 0.475, 8.801], [0.444, 6.141, 12.937], [4.257, 1.577, 2.28], [2.045, 4.178, 1.711], [2.845, 3.962, 11.573], [12.695, 8.717, 5.577], [8.017, 8.772, 4.865], [7.153, 12.089, 4.043], [7.42, 8.815, 10.095], [1.847, 13.803, 0.427], [10.796, 11.228, 3.953], [0.127, 1.963, 3.808], [3.904, 7.31, 2.831], [11.041, 2.395, 2.504], [9.811, 10.319, 12.192], [13.849, 5.151, 5.233], [11.339, 2.524, 8.55], [5.332, 4.15, 4.463], [2.026, 10.774, 2.32], [11.08, 13.211, 10.26], [4.611, 7.14, 11.892], [10.768, 9.886, 8.83], [0.17, 11.588, 5.008], [0.439, 4.745, 8.943], [0.46, 12.975, 11.604]], "Sb": [[5.462, 4.971, 0.598], [4.517, 5.126, 8.433], [7.042, 4.927, 12.423], [13.767, 10.761, 2.734], [5.097, 13.867, 6.811], [13.197, 2.773, 5.824], [6.322, 6.414, 5.014], [14.0, 6.754, 7.666], [2.12, 9.818, 13.809], [9.183, 13.054, 0.766], [5.029, 3.241, 10.549], [8.171, 6.102, 2.77], [11.81, 12.794, 13.812], [2.715, 6.192, 10.498], [8.62, 11.372, 5.903], [3.492, 2.822, 0.23], [13.339, 13.495, 1.944], [10.864, 13.683, 3.433], [10.476, 3.346, 4.692], [1.664, 0.057, 6.35], [12.217, 11.171, 6.045], [6.52, 3.254, 6.447], [10.924, 6.118, 3.537], [9.973, 3.492, 10.313], [2.564, 8.622, 4.431], [2.853, 13.211, 2.592], [1.882, 12.305, 9.649], [9.844, 6.259, 9.263], [11.986, 1.352, 13.027], [8.229, 1.431, 4.848], [11.764, 7.349, 11.103], [7.483, 3.434, 1.973], [10.888, 5.091, 14.179], [9.498, 14.112, 6.923], [2.435, 6.519, 0.939], [8.782, 10.906, 9.987], [8.889, 3.077, 13.679], [0.012, 1.199, 11.242], [9.101, 6.978, 12.953], [7.618, 0.483, 9.441], [2.224, 3.495, 7.666], [2.157, 4.837, 5.084], [3.274, 12.436, 13.178], [4.736, 0.38, 9.603], [6.312, 9.82, 3.44], [10.541, 7.631, 5.986], [6.289, 8.925, 7.852], [7.843, 10.906, 13.578], [12.623, 0.439, 8.959], [5.092, 12.041, 1.184], [12.46, 11.06, 10.312], [8.851, 8.467, 1.233], [13.142, 7.657, 0.133], [8.119, 0.18, 12.386], [12.785, 4.815, 11.969], [13.28, 3.549, 2.178], [4.479, 9.465, 11.122], [6.339, 0.446, 1.441]]}}, "structure_relaxed_by_dft": {"cubic_cell_side_angstrom": 14.346, "positions_angstrom": {"S": [[11.656, 5.822, 7.602], [4.016, 9.327, 8.812], [6.675, 11.609, 7.685], [0.444, 7.305, 2.132], [14.011, 2.267, 0.169], [14.189, 10.083, 13.936], [13.713, 8.203, 9.802], [6.284, 1.225, 13.489], [11.031, 8.463, 2.174], [7.994, 5.456, 6.678], [11.855, 14.311, 5.743], [3.221, 12.565, 6.481], [14.129, 11.585, 8.503], [3.465, 1.577, 5.838], [2.097, 9.7, 11.416], [6.909, 12.5, 11.902], [7.969, 3.002, 9.432], [2.739, 6.958, 6.368], [4.58, 9.886, 5.304], [1.617, 0.404, 8.785], [0.502, 6.246, 13.107], [4.425, 1.633, 2.271], [2.123, 4.165, 1.681], [2.816, 4.085, 11.695], [12.625, 8.773, 5.624], [8.064, 8.828, 4.924], [7.221, 12.202, 4.129], [7.48, 8.963, 10.028], [1.919, 13.963, 0.303], [10.896, 11.322, 4.034], [0.118, 2.078, 3.856], [3.951, 7.256, 2.939], [11.179, 2.408, 2.477], [9.939, 10.419, 12.134], [13.969, 5.221, 5.307], [11.466, 2.459, 8.641], [5.414, 4.158, 4.686], [2.048, 10.926, 2.31], [11.214, 13.27, 10.4], [4.7, 7.216, 11.912], [10.86, 9.969, 8.837], [0.181, 11.547, 5.066], [0.405, 4.871, 9.032], [0.529, 13.045, 11.696]], "Sb": [[5.53, 5.05, 0.509], [4.523, 5.132, 8.515], [7.182, 4.989, 12.525], [13.92, 10.83, 2.746], [5.031, 14.239, 6.862], [13.291, 2.86, 5.853], [6.368, 6.47, 5.064], [14.086, 6.856, 7.719], [2.294, 9.907, 13.945], [9.258, 12.93, 0.778], [4.986, 3.298, 10.685], [8.271, 6.068, 2.879], [11.961, 12.866, 14.02], [2.755, 6.299, 10.557], [8.658, 11.563, 6.036], [3.627, 2.834, 0.219], [13.452, 13.58, 2.023], [10.975, 13.75, 3.474], [10.595, 3.384, 4.66], [1.581, 0.017, 6.31], [12.322, 11.249, 6.102], [6.692, 3.319, 6.633], [11.023, 6.255, 3.615], [10.194, 3.378, 10.496], [2.607, 8.637, 4.463], [2.812, 13.378, 2.524], [1.841, 12.382, 9.671], [10.032, 6.195, 9.467], [12.146, 1.287, 13.198], [8.366, 1.511, 4.983], [11.911, 7.45, 11.261], [7.505, 3.506, 1.913], [10.996, 5.216, 14.315], [9.608, 14.267, 7.025], [2.51, 6.526, 0.96], [8.866, 11.038, 9.96], [9.047, 3.141, 13.831], [0.015, 1.121, 11.358], [9.141, 7.087, 13.117], [7.599, 0.533, 9.582], [2.194, 3.553, 7.81], [2.15, 4.862, 5.192], [3.414, 12.565, 13.309], [4.727, 0.496, 9.713], [6.351, 9.942, 3.546], [10.505, 7.659, 6.129], [6.27, 9.144, 7.824], [7.969, 10.911, 13.527], [12.76, 0.354, 9.069], [5.146, 12.222, 1.256], [12.53, 11.076, 10.362], [8.776, 8.478, 1.322], [13.396, 7.765, 0.127], [8.31, 0.144, 12.52], [12.938, 4.939, 12.127], [13.399, 3.584, 2.143], [4.565, 9.56, 11.179], [6.496, 0.424, 1.486]]}}, "run_times": ["melt and quench on a learned NEP in LAMMPS, and an anneal on PET-MAD-S 1.6, 6 runs (98 to 102 atoms): 1,175 to 1,272 s each on 4 vCPUs (AMD EPYC).", "r²SCAN+rVV10 relaxation in VASP, 6 runs (98 to 102 atoms): 535 to 1,653 s each on 16 vCPUs (AMD EPYC, Intel Xeon).", "r²SCAN response to a field in VASP, with no result, 2 runs: 93 to 10,488 s each on 16 vCPUs (AMD EPYC).", "r²SCAN+rVV10 elastic constants in VASP, 6 runs (98 to 102 atoms): 758 to 1,712 s each on 16 vCPUs (AMD EPYC, Intel Xeon).", "HSE06 levels in VASP, 4 runs (98 to 102 atoms): 199 to 247 s each on 16 vCPUs (AMD EPYC, Intel Xeon).", "r²SCAN optical spectrum in VASP, 4 runs (98 to 102 atoms): 400 to 826 s each on 16 vCPUs (Intel Xeon).", "r²SCAN response to a field in VASP, 2 runs (102 atoms): 2,632 to 3,773 s each on 16 vCPUs (AMD EPYC).", "r²SCAN+rVV10 force constants in VASP, 2 runs (102 atoms): 522 to 708 s each on 16 vCPUs (AMD EPYC)."]}